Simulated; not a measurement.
{"formula": "Y3Zn4Ga4", "space_group": "Immm", "property": "optical response and colour of a metal", "method": {"name": "r²SCAN", "program": "dft", "known_error": "In our tests on 21 metals, its reflectance near 633 nm missed the measured one by 4 percentage points in the median, but by 19 to 28 in copper, TiN and AuAl₂, and in an earlier test by 38 in VN."}, "notes": ["The spectrum is that of independent particles, without local fields or spin–orbit coupling. The free electrons' damping isn't calculated, but taken as 0.1 eV. The transitions between bands are smeared by 0.1 eV, and their lifetimes, which would smooth peaks and dips, are left out.", "A reflectance is a flat surface's at normal incidence, and the colour is that of its mirror reflection in daylight. They and ε are means over polarisations. The film is free-standing and has that mean ε, and the sunlight is AM1.5G. The sphere is far smaller than the wavelength, and a value for a range is a mean over photon energy. The dip is the lowest clear local minimum from 390 to 750 nm, and its place is only rough.", "The lowest plasmon is taken as the first energy at which ε₁ rises through zero with an ε₂ under 2, or under 5 if that zero is sharp. The strongest peak of energy loss can lie far higher. Over 8 eV ε₁ often grazes zero, so the plasmon can be many eV wide, and another zero could have counted. Its energy hasn't been tested against measurement."], "values": {"unscreened_plasma_energy_of_free_electrons_eV": 3.2, "least_unscreened_plasma_energy_over_polarisations_eV": 2.76, "polarisation_of_plasmon_and_onset": "along a", "lowest_plasmon_eV": 13.93, "interband_onset_eV": null, "reflectance_percent": {"450 nm": 58, "550 nm": 55, "633 nm": 53, "650 nm": 53}, "permittivity_at_633_nm": {"ε1": 7.9, "ε2": 25}, "dip_in_reflectance": {"wavelength_nm": 720, "reflectance_percent": 53}, "interband_ε2": {"0.5 eV": 28, "0.75 eV": 24, "1 eV": 28, "1.25 eV": 33, "1.5 eV": 29, "2 eV": 26, "3 eV": 20, "5 eV": 7.9}, "colour_CIELAB": {"L*": 79, "a*": 1, "b*": -3, "C*": 3}, "sunlight_absorbed_by_an_opaque_piece_percent": 44, "daylight_through_a_10_nm_film_percent": 17, "width_of_hyperbolic_range_eV": 0.0, "absorption_of_a_small_sphere_in_water_um2_per_um3": {"400 to 700 nm": 10, "700 to 1350 nm": 4.2}, "mean_interband_ε2_from_800_to_2500_nm": 29}, "structure": {"cell": {"a": 4.293, "b": 6.762, "c": 14.267}, "sites": [["Y", "2a", 0, 0, 0], ["Y", "4j", 0.5, 0, 0.3726], ["Zn", "8l", 0, 0.3127, 0.335], ["Ga", "4h", 0, 0.1858, 0.5], ["Ga", "4i", 0, 0, 0.2189]], "relaxed_in": "r²SCAN", "starting_structure": "a guess, made by putting other elements into another crystal's structure, and relaxing or resizing it with learned potentials"}, "ground_state": {"method": "r²SCAN", "program": "dft", "energy_above_hull_meV_per_atom": 0, "magnetic_order": "none"}, "notes_on_the_results": {"notes": ["The free electrons' plasma energy is 3.20 eV (3.9 along a, 2.9 along b and 2.8 along c). The plasmon is given for light polarised along a, where the crystal conducts best. That polarisation's ε₁ first rises through zero at 0.75 eV, but with an ε₂ of 27 that is too damped to count as a plasmon. The lowest zero that is sharp, or has little loss, is the plasmon at 13.93 eV.", "Up to 8 eV, the mean ε₂ of the transitions between bands has a local peak of 33 at 1.3 eV. For light polarised along a, the ε₂ of the transitions between bands is already over 1 at 0.3 eV, the lowest energy that is looked at, so no onset is given. A clear window, in which it stays under 1 just above the plasmon, is looked for only where the plasmon lies under 5 eV.", "At 633 nm, depending on the polarisation, it reflects 49% along a, 54% along b and 57% along c, a contrast of 8 points.", "The absorption of a small sphere of it in water has no strong, clear peak between 0.5 and 5 eV, but rises to 67 μm² per μm³ by 5 eV. The sphere's plasmon needs ε₁ near −3.5 and a small ε₂.", "From 2.14 eV to 2.84 eV, ε₁ is negative for one polarisation and positive for another, and that is the widest of several such stretches. But to count as hyperbolic it has to be larger in size than ε₂ in both, and no such range is 0.05 eV wide. Within that stretch it comes nearest at 2.62 eV, where ε is 4.8 + 24i along a, 4.1 + 28i along b and −4.6 + 22i along c."]}, "run_times": {"this_property": ["r²SCAN single point with independent-particle optics (11 atoms, 320 k-points, 160-point k-mesh for the optics, 143 bands, k·p interpolation between the k-points): 1.9 min on 4 vCPUs (AMD EPYC)."]}}